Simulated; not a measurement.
{"series": "recombinative desorption, as the site changes (reaction: CH₃* + H* → CH₄(g); crystal: Si; face: (001)-2×1 with rebonded SB steps; cover of the other sites: H; site's atoms: Si and Ge)", "what_changes": "the site", "about": "These values are gathered from the members' own records, and the series may have further members that aren't given here. A pair of members is compared in the methods that have both. The methods disagree on it if two put it in opposite orders, each by more than any stated margin, and it's otherwise too close to tell if one is within that margin. Signs are counted likewise. A percentage is null where the mean size is within the margin. Agreement between methods doesn't show that they're right.", "quantities": [{"quantity": "the barrier from the lowest earlier minimum on the surface to the saddle, in eV", "methods_and_checks": ["Plane-wave PAW DFT on slabs in the DFT code, with no zero-point terms. A learned potential proposed the structures, r²SCAN+rVV10 converged them, and any other method is a single point on those. This sort of step missed our check against measurements. Against 6 measured barriers to the desorption of H₂ from Si, Ge and diamond, and of HCl and HBr from Ge, with zero-point terms added and the lowest of our mechanisms for each, r²SCAN+rVV10 was off by 0.33 eV on average (15% of their mean size), and too high in 4. On the same structures the error was 0.34 eV (15%) in HSE06-D3(BJ), 0.43 eV (19%) in rev-vdW-DF2, 0.49 eV (21%) in RPBE. Of 8 differences over 0.3 eV between those cases, r²SCAN+rVV10 had the right sign in 8, and was off by 0.63 eV (39%) on average. Most of the references rest on desorption peaks with an assumed prefactor, and are uncertain by about 15%. The largest misses, on diamond, are each for one mechanism. RPBE has no dispersion term, so can put a state that dispersion binds, as it does a large adsorbed molecule, far too high. The methods' agreement is therefore also counted without it. A value “on a cluster” is a hybrid's on the slab, corrected to the named method on a cluster that is cut from it, and so isn't independent of that hybrid's."], "members": [{"member": "at the two atoms of the upper terrace's last dimer (Si–CH₃ and Ge–H)", "r²SCAN+rVV10": 2.51, "CCSD(T) on a cluster": 2.76, "HSE06-D3(BJ)": 2.54, "rev-vdW-DF2": 2.31, "RPBE": 2.34, "ωB97M-V on a cluster": 2.8}, {"member": "at two neighbouring rebonded atoms at a step's foot (Si–CH₃ and Ge–H)", "note": "Its own record lists a doubt.", "r²SCAN+rVV10": 2.72, "CCSD(T) on a cluster": 3.03, "HSE06-D3(BJ)": 2.75, "rev-vdW-DF2": 2.49, "RPBE": 2.54, "ωB97M-V on a cluster": 3.05}], "agreement": {"margin": 0.03, "all methods but CCSD(T) on a cluster and RPBE and ωB97M-V on a cluster": {"on_each_member's_sign": {"agree": 2, "disagree": 0}, "on_each_pair's_order": {"agree": 1, "disagree": 0}}, "all methods": {"on_each_member's_sign": {"agree": 2, "disagree": 0}, "on_each_pair's_order": {"agree": 1, "disagree": 0}}, "HSE06-D3(BJ) against r²SCAN+rVV10": {"on_each_member's_sign": {"agree": 2, "disagree": 0}, "on_each_pair's_order": {"agree": 1, "disagree": 0}, "mean_difference": 0.03, "mean_absolute_difference_as_percent_of_the_mean_size": 1.1, "mean_absolute_difference_in_changes_between_members_as_percent_of_their_mean_size": 0.0}, "rev-vdW-DF2 against r²SCAN+rVV10": {"on_each_member's_sign": {"agree": 2, "disagree": 0}, "on_each_pair's_order": {"agree": 1, "disagree": 0}, "mean_difference": -0.215, "mean_absolute_difference_as_percent_of_the_mean_size": 8.2, "mean_absolute_difference_in_changes_between_members_as_percent_of_their_mean_size": 14.3}, "CCSD(T) on a cluster against r²SCAN+rVV10": {"on_each_member's_sign": {"agree": 2, "disagree": 0}, "on_each_pair's_order": {"agree": 1, "disagree": 0}, "mean_difference": 0.28, "mean_absolute_difference_as_percent_of_the_mean_size": 10.7, "mean_absolute_difference_in_changes_between_members_as_percent_of_their_mean_size": 28.6}, "RPBE against r²SCAN+rVV10": {"on_each_member's_sign": {"agree": 2, "disagree": 0}, "on_each_pair's_order": {"agree": 1, "disagree": 0}, "mean_difference": -0.175, "mean_absolute_difference_as_percent_of_the_mean_size": 6.7, "mean_absolute_difference_in_changes_between_members_as_percent_of_their_mean_size": 4.8}, "ωB97M-V on a cluster against r²SCAN+rVV10": {"on_each_member's_sign": {"agree": 2, "disagree": 0}, "on_each_pair's_order": {"agree": 1, "disagree": 0}, "mean_difference": 0.31, "mean_absolute_difference_as_percent_of_the_mean_size": 11.9, "mean_absolute_difference_in_changes_between_members_as_percent_of_their_mean_size": 19.0}}}, {"quantity": "the largest rise on the whole way from the reactants to the products, any desorption included, in eV", "methods_and_checks": ["Plane-wave PAW DFT on slabs in the DFT code, with no zero-point terms. A learned potential proposed the structures, r²SCAN+rVV10 converged them, and any other method is a single point on those. This sort of step missed our check against measurements. Against 6 measured barriers to the desorption of H₂ from Si, Ge and diamond, and of HCl and HBr from Ge, with zero-point terms added and the lowest of our mechanisms for each, r²SCAN+rVV10 was off by 0.33 eV on average (15% of their mean size), and too high in 4. On the same structures the error was 0.34 eV (15%) in HSE06-D3(BJ), 0.43 eV (19%) in rev-vdW-DF2, 0.49 eV (21%) in RPBE. Of 8 differences over 0.3 eV between those cases, r²SCAN+rVV10 had the right sign in 8, and was off by 0.63 eV (39%) on average. Most of the references rest on desorption peaks with an assumed prefactor, and are uncertain by about 15%. The largest misses, on diamond, are each for one mechanism. RPBE has no dispersion term, so can put a state that dispersion binds, as it does a large adsorbed molecule, far too high. The methods' agreement is therefore also counted without it. A value “on a cluster” is a hybrid's on the slab, corrected to the named method on a cluster that is cut from it, and so isn't independent of that hybrid's."], "members": [{"member": "at the two atoms of the upper terrace's last dimer (Si–CH₃ and Ge–H)", "r²SCAN+rVV10": 2.51, "CCSD(T) on a cluster": 2.76, "HSE06-D3(BJ)": 2.54, "rev-vdW-DF2": 2.31, "RPBE": 2.34, "ωB97M-V on a cluster": 2.8}, {"member": "at two neighbouring rebonded atoms at a step's foot (Si–CH₃ and Ge–H)", "note": "Its own record lists a doubt.", "r²SCAN+rVV10": 2.72, "CCSD(T) on a cluster": 3.03, "HSE06-D3(BJ)": 2.75, "rev-vdW-DF2": 2.49, "RPBE": 2.54, "ωB97M-V on a cluster": 3.05}], "agreement": {"margin": 0.03, "all methods but CCSD(T) on a cluster and RPBE and ωB97M-V on a cluster": {"on_each_member's_sign": {"agree": 2, "disagree": 0}, "on_each_pair's_order": {"agree": 1, "disagree": 0}}, "all methods": {"on_each_member's_sign": {"agree": 2, "disagree": 0}, "on_each_pair's_order": {"agree": 1, "disagree": 0}}, "HSE06-D3(BJ) against r²SCAN+rVV10": {"on_each_member's_sign": {"agree": 2, "disagree": 0}, "on_each_pair's_order": {"agree": 1, "disagree": 0}, "mean_difference": 0.03, "mean_absolute_difference_as_percent_of_the_mean_size": 1.1, "mean_absolute_difference_in_changes_between_members_as_percent_of_their_mean_size": 0.0}, "rev-vdW-DF2 against r²SCAN+rVV10": {"on_each_member's_sign": {"agree": 2, "disagree": 0}, "on_each_pair's_order": {"agree": 1, "disagree": 0}, "mean_difference": -0.215, "mean_absolute_difference_as_percent_of_the_mean_size": 8.2, "mean_absolute_difference_in_changes_between_members_as_percent_of_their_mean_size": 14.3}, "CCSD(T) on a cluster against r²SCAN+rVV10": {"on_each_member's_sign": {"agree": 2, "disagree": 0}, "on_each_pair's_order": {"agree": 1, "disagree": 0}, "mean_difference": 0.28, "mean_absolute_difference_as_percent_of_the_mean_size": 10.7, "mean_absolute_difference_in_changes_between_members_as_percent_of_their_mean_size": 28.6}, "RPBE against r²SCAN+rVV10": {"on_each_member's_sign": {"agree": 2, "disagree": 0}, "on_each_pair's_order": {"agree": 1, "disagree": 0}, "mean_difference": -0.175, "mean_absolute_difference_as_percent_of_the_mean_size": 6.7, "mean_absolute_difference_in_changes_between_members_as_percent_of_their_mean_size": 4.8}, "ωB97M-V on a cluster against r²SCAN+rVV10": {"on_each_member's_sign": {"agree": 2, "disagree": 0}, "on_each_pair's_order": {"agree": 1, "disagree": 0}, "mean_difference": 0.31, "mean_absolute_difference_as_percent_of_the_mean_size": 11.9, "mean_absolute_difference_in_changes_between_members_as_percent_of_their_mean_size": 19.0}}}, {"quantity": "the reaction energy, in eV", "methods_and_checks": ["Plane-wave PAW DFT on slabs in the DFT code, with no zero-point terms. A learned potential proposed the structures, r²SCAN+rVV10 converged them, and any other method is a single point on those. This sort of step missed our check against measurements. Against 6 measured barriers to the desorption of H₂ from Si, Ge and diamond, and of HCl and HBr from Ge, with zero-point terms added and the lowest of our mechanisms for each, r²SCAN+rVV10 was off by 0.33 eV on average (15% of their mean size), and too high in 4. On the same structures the error was 0.34 eV (15%) in HSE06-D3(BJ), 0.43 eV (19%) in rev-vdW-DF2, 0.49 eV (21%) in RPBE. Of 8 differences over 0.3 eV between those cases, r²SCAN+rVV10 had the right sign in 8, and was off by 0.63 eV (39%) on average. Most of the references rest on desorption peaks with an assumed prefactor, and are uncertain by about 15%. The largest misses, on diamond, are each for one mechanism. RPBE has no dispersion term, so can put a state that dispersion binds, as it does a large adsorbed molecule, far too high. The methods' agreement is therefore also counted without it. A value “on a cluster” is a hybrid's on the slab, corrected to the named method on a cluster that is cut from it, and so isn't independent of that hybrid's."], "members": [{"member": "at the two atoms of the upper terrace's last dimer (Si–CH₃ and Ge–H)", "r²SCAN+rVV10": 1.56, "CCSD(T) on a cluster": 1.54, "HSE06-D3(BJ)": 1.56, "rev-vdW-DF2": 1.28, "RPBE": 0.99, "ωB97M-V on a cluster": 1.69}, {"member": "at two neighbouring rebonded atoms at a step's foot (Si–CH₃ and Ge–H)", "note": "Its own record lists a doubt.", "r²SCAN+rVV10": 1.78, "HSE06-D3(BJ)": 1.81, "rev-vdW-DF2": 1.69, "RPBE": 1.34}], "agreement": {"margin": 0.03, "all methods but CCSD(T) on a cluster and RPBE and ωB97M-V on a cluster": {"on_each_member's_sign": {"agree": 2, "disagree": 0}, "on_each_pair's_order": {"agree": 1, "disagree": 0}}, "all methods": {"on_each_member's_sign": {"agree": 2, "disagree": 0}, "on_each_pair's_order": {"agree": 1, "disagree": 0}}, "HSE06-D3(BJ) against r²SCAN+rVV10": {"on_each_member's_sign": {"agree": 2, "disagree": 0}, "on_each_pair's_order": {"agree": 1, "disagree": 0}, "mean_difference": 0.015, "mean_absolute_difference_as_percent_of_the_mean_size": 0.9, "mean_absolute_difference_in_changes_between_members_as_percent_of_their_mean_size": 13.6}, "rev-vdW-DF2 against r²SCAN+rVV10": {"on_each_member's_sign": {"agree": 2, "disagree": 0}, "on_each_pair's_order": {"agree": 1, "disagree": 0}, "mean_difference": -0.185, "mean_absolute_difference_as_percent_of_the_mean_size": 11.1, "mean_absolute_difference_in_changes_between_members_as_percent_of_their_mean_size": 86.4}, "RPBE against r²SCAN+rVV10": {"on_each_member's_sign": {"agree": 2, "disagree": 0}, "on_each_pair's_order": {"agree": 1, "disagree": 0}, "mean_difference": -0.505, "mean_absolute_difference_as_percent_of_the_mean_size": 30.2, "mean_absolute_difference_in_changes_between_members_as_percent_of_their_mean_size": 59.1}}}]}